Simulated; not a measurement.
{"formula": "C26H40FeN2O2", "space_group": "P-1", "property": "effective masses", "method": {"name": "r²SCAN+rVV10 without spin–orbit coupling or phonons, as the bare bands' conductivity masses, averaged over each edge's carriers at 300 K", "program": "The DFT code and BoltzTraP2 26.3.1"}, "notes": ["A carrier's mass is the harmonic mean over directions.", "The distance to the next band is the least at one k-point, among the states within 0.1 eV of the edge.", "A density-of-states mass gives the effective density of states at 300 K, and can lie under the conductivity mass where a band isn't parabolic.", "Values are capped at 50 mₑ. A heavier mass is only rough, and the interpolation's noise can make it far too light.", "Coordinates of k are in the reciprocal axes of the conventional cell.", "The remaining notes are on the crystal's structure and ground state.", "In a crystal of molecules, the gap in r²SCAN+rVV10 was typically 35 to 45% narrower than by G₀W₀ in our tests."], "structure": {"cell": {"a": 5.89, "b": 7.845, "c": 12.188, "alpha": 100.1, "beta": 93.34, "gamma": 94.69}, "sites": [["N", "2i", 0.3978, 0.1942, 0.5697], ["H", "2i", 0.0529, 0.597, 0.7202], ["H", "2i", 0.0729, 0.5705, 0.8617], ["H", "2i", 0.0477, 0.2196, 0.5331], ["H", "2i", 0.1126, 0.575, 0.2381], ["H", "2i", 0.1088, 0.0461, 0.6032], ["H", "2i", 0.1428, 0.2634, 0.6761], ["H", "2i", 0.2302, 0.213, 0.8722], ["H", "2i", 0.2114, 0.8677, 0.8054], ["H", "2i", 0.1745, 0.178, 0.3693], ["H", "2i", 0.184, 0.709, 0.0593], ["H", "2i", 0.2025, 0.3967, 0.4346], ["H", "2i", 0.2655, 0.4015, 0.0249], ["H", "2i", 0.277, 0.8574, 0.3769], ["H", "2i", 0.4557, 0.0079, 0.085], ["H", "2i", 0.4657, 0.5197, 0.1304], ["H", "2i", 0.4355, 0.753, 0.2692], ["H", "2i", 0.4874, 0.4748, 0.3139], ["H", "2i", 0.4553, 0.7405, 0.7281], ["H", "2i", 0.5071, 0.3042, 0.0691], ["H", "2i", 0.5081, 0.9751, 0.3258], ["Fe", "1a", 0, 0, 0], ["C", "2i", 0.0447, 0.4393, 0.2125], ["C", "2i", 0.0818, 0.1223, 0.8716], ["C", "2i", 0.0722, 0.9389, 0.8363], ["C", "2i", 0.1366, 0.837, 0.0925], ["C", "2i", 0.1513, 0.1365, 0.1502], ["C", "2i", 0.161, 0.1804, 0.5956], ["C", "2i", 0.2411, 0.3256, 0.1873], ["C", "2i", 0.2799, -0.0038, 0.1058], ["C", "2i", 0.2984, 0.2922, 0.3943], ["C", "2i", 0.3778, 0.391, 0.0973], ["C", "2i", 0.4064, 0.3414, 0.2926], ["C", "2i", 0.4458, 0.8502, 0.3462], ["C", "2i", 0.4765, 0.253, 0.4795], ["O", "2i", 0.3172, 0.7294, 0.5341]], "relaxed_in": "r²SCAN+rVV10", "starting_structure": "a measured one from the Crystallography Open Database"}, "values": {"electron_mass_mₑ": 17, "electron_masses_by_direction_mₑ": {"at 13° from c": 8.8, "at 9° from a": 21, "at 2° from the normal to the ac plane": "over 50"}, "electron_density_of_states_mass_mₑ": 7.7, "effective_density_of_conduction_states_at_300_K_per_cm3": 5.4e+20, "conduction_bottom_at": "zone-boundary point k = (0, 0.5, −0.5)", "distance_to_the_next_conduction_band_eV": 0.03, "hole_mass_mₑ": "over 50", "hole_masses_by_direction_mₑ": {"at 7° from a": "over 50", "at 26° from b": "over 50", "at 5° from [011]": "over 50"}, "hole_density_of_states_mass_mₑ": 26, "effective_density_of_valence_states_at_300_K_per_cm3": 3.4e+21, "valence_top_at": "Γ", "distance_to_the_next_valence_band_eV": 0.07}, "ground_state": {"method": "r²SCAN+rVV10", "program": "dft", "energy_above_hull_meV_per_atom": 119, "magnetic_order": "none"}, "notes_on_the_results": {"notes": ["Electrons, whose edge lies at the zone-boundary point k = (0, 0.5, −0.5): 8.80 mₑ at 13° from c, 21.2 at 9° from a and 65 at 2° from the normal to the ac plane, with a harmonic mean of 17.0. Their density-of-states mass, with all bands and valleys, is 7.69 mₑ. At the edge's own wavevector, the next band lies 0.09 eV higher. Among the states within 0.1 eV of the edge, that vertical distance falls to about 0.03 eV.", "The valence band comes within 0.02 eV of its top at the zone-boundary point k = (0, 0.5, −0.5) too.", "Holes, whose edge lies at Γ: 2000 mₑ at 7° from a, 4300 at 26° from b and 6500 at 5° from [011], with a harmonic mean of 3300. Their band comes within 0.02 eV of that edge at the zone-boundary point k = (0, 0.5, −0.5), where the gap counts as direct. Their density-of-states mass, with all bands and valleys, is 26.4 mₑ. At the edge's own wavevector, the next band lies 0.09 eV lower. Among the states within 0.1 eV of the edge, that vertical distance falls to about 0.07 eV.", "The remaining notes are on the crystal's structure and ground state.", "Its volume ends 7% smaller than in the measured structure from which it began. The calculation leaves out thermal and zero-point expansion."], "on_the_method": {"known_error": "We have no test on crystals of molecules or on bands as narrow as its electrons' and holes', whose masses depend strongly on the functional, and whose real carriers often hop as small polarons."}}, "run_times": {"this_property": ["r²SCAN+rVV10 single point with band energies, 4 runs (71 atoms, 18 k-points): from 17 s (bands at 55 k-points) to 79 s (bands at 320 k-points) on 16 vCPUs, summing to 3.0 min.", "BoltzTraP2, band interpolation and Boltzmann transport (71 atoms, 5 bands, 145 irreducible k-points): 3 s on 4 vCPUs (AMD EPYC).", "Together these used 47 vCPU-minutes."]}}